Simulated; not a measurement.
{"formula": "La5InTe8", "space_group": "I-4", "property": "electric field gradients and quadrupole couplings", "method": {"name": "r²SCAN+rVV10", "program": "dft", "known_error": "In our tests on 74 crystals, 83 quadrupole couplings of various elements lay typically 10% from the measured ones, and within 25% four times in five, though small ones can be far off."}, "notes": ["The gradients are for atoms at rest. Vzz is the tensor's principal value of largest size. A coupling is the size of eQVzz/h, for the isotope's tabulated quadrupole moment Q (Stone, IAEA, INDC(NDS)-0833, 2021). A site's number counts its element's sites in the structure's order.", "Spin–orbit coupling is left out, which can move the gradients at and beside In and Te. In our tests it moved some heavy elements' by next to nothing, and Bi's in Bi₂Se₃ by over half.", "The remaining notes are on the crystal's structure and ground state.", "Without spin–orbit coupling, a narrow gap in r²SCAN+rVV10 of a compound of Sb, Te, Hg or Tl can be too wide as well as too narrow."], "values": {"sites": {"La1": {"Vzz_1e21_V_per_m2": 2.34, "asymmetry": 0.0, "isotope": "139La", "quadrupole_coupling_size_MHz": 11.6, "highest_NQR_line_MHz": 2.49}, "La2": {"Vzz_1e21_V_per_m2": 4.8, "asymmetry": 0.42, "isotope": "139La", "quadrupole_coupling_size_MHz": 23.9, "highest_NQR_line_MHz": 5.03}, "In": {"Vzz_1e21_V_per_m2": 4.1, "asymmetry": 0.0, "Vzz_axis": "along c", "isotope": "115In", "quadrupole_coupling_size_MHz": 76.5, "highest_NQR_line_MHz": 12.8}, "Te1": {"Vzz_1e21_V_per_m2": -4.29, "asymmetry": 0.37}, "Te2": {"Vzz_1e21_V_per_m2": -5.35, "asymmetry": 0.5}}}, "structure": {"cell": {"a": 9.718, "c": 9.682}, "sites": [["La", "2a", 0, 0, 0], ["La", "8g", 0.1297, 0.2473, 0.6214], ["In", "2c", 0, 0.5, 0.25], ["Te", "8g", 0.0753, 0.3223, 0.9421], ["Te", "8g", 0.0769, 0.1697, 0.2981]], "relaxed_in": "r²SCAN+rVV10", "starting_structure": "a guess, made by putting other elements into another crystal's structure, and relaxing or resizing it with learned potentials"}, "ground_state": {"method": "r²SCAN+rVV10", "program": "dft", "energy_above_hull_meV_per_atom": 20, "magnetic_order": "none"}, "notes_on_the_results": {"notes": ["By Löwdin's projections, In's p orbital along the axis of Vzz holds 0.38 electrons, and the two across it 0.43 each on average. These counts move charge from anions to cations, so they compare only between sites with like neighbours, and to about 0.03 electron. In our tests an imbalance of under 0.2 electron followed the gradient poorly."]}, "run_times": {"this_property": ["r²SCAN+rVV10 single point with electric field gradients (14 atoms, 96 k-points): 45 s on 4 vCPUs (AMD EPYC).", "r²SCAN+rVV10 single point (14 atoms, 96 k-points): 72 s on 4 vCPUs (AMD EPYC).", "Together these used 7.8 vCPU-minutes."]}}